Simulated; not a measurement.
{"formula": "BaMnAsO6", "space_group": "P312", "property": "magnetocrystalline anisotropy and orbital moments", "method": {"name": "r²SCAN with spin–orbit coupling, by second variation with a local stand-in for r²SCAN's exchange–correlation kernel in the spins' response", "program": "dft", "known_error": "On 20 ferromagnetic metals in our tests, given their measured structures and orders, it had the measured easy direction for 15 and the anisotropy constant within a factor of two for 10, but another order can reverse its sign."}, "notes": ["The finest k-mesh has 3,584 points, with 78 empty bands and a smearing of 0.1 eV.", "The remaining notes are on the crystal's structure and ground state.", "r²SCAN+U can choose the wrong magnetic order, or give one to a crystal that really has none."], "caution": "The crystal's structure or ground state is in some doubt; see the notes after the results.", "values": {"anisotropy_constant_MJ_per_m3": null}, "structure": {"cell": {"a": 4.936, "c": 5.832}, "sites": [["Ba", "1a", 0, 0, 0], ["Mn", "1d", "1/3", "2/3", 0.5], ["As", "1f", "2/3", "1/3", 0.5], ["O", "6l", 0.394, 0.0072, 0.3193]], "relaxed_in": "r²SCAN+U (U = 1.7 eV on Mn)", "starting_structure": "a calculated one from the Alexandria database"}, "ground_state": {"method": "r²SCAN+U", "program": "dft", "energy_above_hull_meV_per_atom": 121, "magnetic_order": "ferromagnetic"}, "notes_on_the_results": {"notes": ["None of the figures below is given as a value, since it is an oxide or a halide that comes out as a metal, which is often false and then spoils the anisotropy.", "Spin–orbit coupling is added to the collinear state by second variation. In r²SCAN the spin moments within atomic spheres are Mn 2.15, O −0.08 μB. This calculation leaves out the U, so its moments and gap differ from the ground state's. The net spin moment gives μ₀M = 0.19 T.", "The easy axis comes out as c. Spins at right angles to it, along [1 −1 0], cost 0.0165 meV per magnetic atom more, so K = 0.0215 MJ/m³, to within about 0.0100 from the k-points and their smearing.", "Orbital moments within atomic spheres, in second variation, with the spins along c and then along [1 −1 0], and positive where parallel to the atom's spin: Mn −0.018 and −0.016 μB.", "The remaining notes are on the crystal's structure and ground state.", "The Mn ions lie on a symmetry axis and, by a rough count from the net moment, may have their d level partly filled, and no run started from a Jahn–Teller distortion that alternates from ion to ion. So r²SCAN+U could have missed a gap that needs such a distortion, or an order of the orbitals or charges.", "The crystal comes out as a metal with its U, which suits insulators: a U favours moments, and an order of charges or orbitals that would open a gap can be missed."]}, "run_times": {"this_property": ["r²SCAN single point with force-theorem magnetic anisotropy, 2 runs (9 atoms, 448 k-points, spin-polarised): 45 s and 1.7 min (3,584-point k-mesh for the non-self-consistent bands) on 16 vCPUs (AMD EPYC).", "pymatgen, Ewald sums of magnetic dipoles: 1 s on 4 vCPUs (AMD EPYC).", "Together these used 40 vCPU-minutes."]}}